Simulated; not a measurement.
{"formula": "ScMgAl2", "space_group": "Cmcm", "property": "plasma frequency and Fermi velocity", "method": {"name": "r²SCAN", "program": "The DFT code and BoltzTraP2 26.3.1", "known_error": "In our tests on 28 metals, its plasma frequencies missed the measured ones by 13% in the median and were mostly too high, most of all in the magnets Fe and FeSn, at 1.7 and 2.6 times the measured."}, "notes": ["BoltzTraP2 interpolated the bands from 560 irreducible k-points. The sums over the Fermi surface are at 300 K, without spin–orbit coupling. The plasma frequency is Drude's, unscreened. All electrons are taken to have one mean free path λ, which isn't calculated. Correlations that make electrons heavier are left out."], "caution": "The crystal's structure or ground state is in some doubt; see the notes after the results.", "values": {"plasma_frequency_eV": 4.31, "rms_fermi_velocity_1e5_m_per_s": 6.54, "resistivity_times_mean_free_path_1e-16_ohm_m2": 18.5, "lowest_plasma_frequency_eV": 4.04, "highest_plasma_frequency_eV": 4.57, "resistivity_times_mean_free_path_along_best_axis_1e-16_ohm_m2": 17.5, "resistivity_times_mean_free_path_along_worst_axis_1e-16_ohm_m2": 19.4}, "structure": {"cell": {"a": 6.077, "b": 10.174, "c": 4.821}, "sites": [["Sc", "4c", 0, 0.1599, 0.25], ["Mg", "4c", 0, 0.6637, 0.25], ["Al", "8g", 0.2389, 0.4174, 0.25]], "relaxed_in": "r²SCAN", "starting_structure": "a calculated one from the Open Quantum Materials Database"}, "ground_state": {"method": "r²SCAN", "program": "dft", "energy_above_hull_meV_per_atom": 77, "magnetic_order": "none"}, "notes_on_the_results": {"notes": ["The plasma frequency is 4.57 eV along b, 4.30 along a and 4.04 along c, with a root mean square of 4.31. On their own k-mesh, these sums have 0.31 states per eV and atom at the Fermi level.", "The resistivity times λ is 17.5 × 10⁻¹⁶ Ω m² along b, 18.6 along a and 19.4 along c, with a harmonic mean of 18.5.", "The remaining notes are on the crystal's structure and ground state.", "Another structure of this formula, one from Alexandria in space group P4/mmm, lies 40 meV per atom below the crystal."]}, "run_times": {"this_property": ["r²SCAN single point with band energies (8 atoms, 300 k-points, bands at 92 k-points): 10 s on 4 vCPUs (Intel Xeon).", "r²SCAN single point with band energies, 4 runs (8 atoms, 300 k-points): from 5 s (bands at 560 k-points) to 7 s (bands at 236 k-points) on 16 vCPUs, summing to 23 s.", "BoltzTraP2, band interpolation and Boltzmann transport, 3 runs (8 atoms, 4 bands): from 6 s (560 irreducible k-points) to 7 s (236 irreducible k-points) on 4 vCPUs, summing to 20 s.", "Together these used 8.1 vCPU-minutes."]}}